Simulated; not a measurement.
{"formula": "C13H11NO", "space_group": "P-1", "property": "effective masses", "method": {"name": "r²SCAN+rVV10 without spin–orbit coupling or phonons, as the bare bands' conductivity masses, averaged over each edge's carriers at 300 K", "program": "The DFT code and BoltzTraP2 26.3.1"}, "notes": ["A carrier's mass is the harmonic mean over directions.", "The distance to the next band is the least at one k-point, among the states within 0.1 eV of the edge.", "A density-of-states mass gives the effective density of states at 300 K, and can lie under the conductivity mass where a band isn't parabolic.", "Values are capped at 50 mₑ. A heavier mass is only rough, and the interpolation's noise can make it far too light.", "Coordinates of k are in the reciprocal axes of the conventional cell.", "The remaining notes are on the crystal's structure and ground state.", "In a crystal of molecules, the gap in r²SCAN+rVV10 was typically 35 to 45% narrower than by G₀W₀ in our tests."], "values": {"electron_mass_mₑ": 8.7, "electron_masses_by_direction_mₑ": {"at 3° from a": 3.9, "at 15° from the normal to the ab plane": 13, "at 15° from b": "over 50"}, "electron_density_of_states_mass_mₑ": 9.5, "effective_density_of_conduction_states_at_300_K_per_cm3": 7.3e+20, "conduction_bottom_at": "zone-boundary point k = (0.5, −0.5, 0)", "distance_to_the_next_conduction_band_eV": 0.01, "hole_mass_mₑ": 9.0, "hole_masses_by_direction_mₑ": {"at 5° from the normal to the bc plane": 4.6, "at 14° from the normal to the ab plane": 9.8, "at 8° from b": "over 50"}, "hole_density_of_states_mass_mₑ": 7.6, "effective_density_of_valence_states_at_300_K_per_cm3": 5.2e+20, "valence_top_at": "Γ", "distance_to_the_next_valence_band_eV": 0.03}, "structure": {"cell": {"a": 5.334, "b": 7.477, "c": 12.247, "alpha": 72.1, "beta": 80.07, "gamma": 89.83}, "sites": [["C", "2i", 0.0257, 0.2223, 0.3883], ["C", "2i", 0.0769, 0.6814, 0.8049], ["C", "2i", 0.1354, 0.6916, 0.6882], ["C", "2i", 0.1463, 0.2441, 0.1532], ["C", "2i", 0.2085, 0.1801, 0.8145], ["C", "2i", 0.2171, 0.1833, 0.6998], ["C", "2i", 0.2472, 0.1479, 0.3461], ["C", "2i", 0.3099, 0.1586, 0.2293], ["C", "2i", 0.3736, 0.6476, 0.3562], ["C", "2i", 0.379, 0.6539, 0.2415], ["C", "2i", 0.4117, 0.2608, 0.8444], ["C", "2i", 0.4213, 0.2562, 0.9661], ["C", "2i", 0.425, 0.2702, 0.6143], ["H", "2i", 0.0218, 0.7885, 0.5202], ["H", "2i", 0.0331, 0.2707, 0.9973], ["H", "2i", 0.0453, 0.111, 0.8802], ["H", "2i", 0.0615, 0.1162, 0.678], ["H", "2i", 0.206, 0.6197, 0.8638], ["H", "2i", 0.2118, 0.578, 0.4226], ["H", "2i", 0.223, 0.5911, 0.2174], ["H", "2i", 0.308, 0.6309, 0.6581], ["H", "2i", 0.3736, 0.078, 0.4047], ["H", "2i", 0.4299, 0.2736, 0.5248], ["H", "2i", 0.4811, 0.0987, 0.1981], ["O", "2i", 0.374, 0.7409, 0.0006], ["N", "2i", 0.1902, 0.2512, 0.0354]], "relaxed_in": "r²SCAN+rVV10", "starting_structure": "a measured one from the Crystallography Open Database"}, "ground_state": {"method": "r²SCAN+rVV10", "program": "dft", "energy_above_hull_meV_per_atom": 158, "magnetic_order": "none"}, "notes_on_the_results": {"notes": ["Electrons, whose edge lies at the zone-boundary point k = (0.5, −0.5, 0): 3.92 mₑ at 3° from a, 13.4 at 15° from the normal to the ab plane and 64 at 15° from b, with a harmonic mean of 8.68. Their density-of-states mass, with all bands and valleys, is 9.47 mₑ. At the edge's own wavevector, the next band lies 0.05 eV higher. Among the states within 0.1 eV of the edge, that vertical distance falls to about 0.01 eV.", "Holes, whose edge lies at Γ: 4.59 mₑ at 5° from the normal to the bc plane, 9.75 at 14° from the normal to the ab plane and 69 at 8° from b, with a harmonic mean of 8.95. Their density-of-states mass, with all bands and valleys, is 7.59 mₑ. At the edge's own wavevector, the next band lies 0.13 eV lower. Among the states within 0.1 eV of the edge, that vertical distance falls to about 0.03 eV.", "The remaining notes are on the crystal's structure and ground state.", "Its volume ends 8% smaller and its cell's b ends 6% shorter than in the measured structure from which it began. The calculation leaves out thermal and zero-point expansion."], "on_the_method": {"known_error": "We have no test on crystals of molecules or on bands as narrow as its electrons' and holes', whose masses depend strongly on the functional, and whose real carriers often hop as small polarons."}}, "run_times": {"this_property": ["r²SCAN+rVV10 single point with band energies, 6 runs (52 atoms, 24 k-points): from 5 s (bands at 1 k-point) to 32 s (bands at 304 k-points) on 16 vCPUs (AMD EPYC), summing to 2.0 min.", "BoltzTraP2, band interpolation and Boltzmann transport (52 atoms, 4 bands, 339 irreducible k-points): 4 s on 4 vCPUs (Intel Xeon).", "Together these used 32 vCPU-minutes."]}}